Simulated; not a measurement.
{"formula": "HoAs", "space_group": "Fm-3m", "property": "relaxed structure and formation energy", "method": {"name": "r²SCAN", "program": "our DFT code", "known_error": "On compounds of trivalent lanthanides with 4f in the core in our tests, it missed measured volumes by 1.5% and five formation enthalpies by 0.1 eV per atom on average. Its competing phases and elements may have used any of our builds. Put on one zero, their energies agreed within 0.13 meV per atom in nine of ten, but about one magnetic run in fifty ended in another state."}, "notes": ["A learned potential took the relaxation's first steps, and DFT finished it. No distortion of lower symmetry was looked for, except any that an order of spins or orbitals brings, so the crystal may be unstable against one.", "The hull is built from a list of measured and predicted phases of these elements, in the same method. Most of those were relaxed by a learned potential and then loosely by DFT, which in a few left the potential's cell as it was.", "The states at the Fermi level are averaged over about 0.1 eV.", "Our list of phases has no other structure of this formula, so none was compared.", "Ho is calculated as trivalent, with its 4f electrons held in the core, so their moment and levels are left out. Its PAW file is pslibrary's, regenerated with an added f projector that was set by agreement with VASP."], "structure": {"cell": {"a": 5.774}, "sites": [["Ho", "4a", 0, 0, 0], ["As", "4b", 0.5, 0.5, 0.5]], "relaxed_in": "r²SCAN", "before_relaxation": {"source": "a measured one from the Crystallography Open Database", "space_group": "Fm-3m", "cell": {"a": 5.769}, "sites": [["Ho", "4a", 0, 0, 0], ["As", "4b", 0.5, 0.5, 0.5]]}}, "values": {"formation_energy_eV_per_atom": -1.802, "energy_above_hull_meV_per_atom": 0, "band_gap_eV": 0.0, "states_at_fermi_level_per_eV_per_atom": 0.08, "unenhanced_sommerfeld_coefficient_mJ_per_K2_per_mol_of_atoms": 0.19, "density_g_per_cm3": 8.28, "volume_Å3_per_atom": 24.06, "magnetic_order_without_4f_moments": "none", "dimensions_of_bonding": 3, "is_polar": false, "nearest_neighbours_Å": {"Ho–As": 2.89}, "neighbours": {"Ho": "6 As at 2.89 Å [HoAs₆ octahedron]", "As": "6 Ho at 2.89 Å"}, "lowest_mixture_of_other_formulas": [{"formula": "Ho6As5", "space_group": "C2/m", "share_of_atoms": 0.786, "formation_energy_eV_per_atom": -1.608, "structure_is_from": "Alexandria"}, {"formula": "HoAs2", "space_group": "P2_1/c", "share_of_atoms": 0.214, "formation_energy_eV_per_atom": -1.119, "structure_is_by_analogy": true}], "energy_above_that_mixture_meV_per_atom": -299}, "measured": ["Measured at an unlisted temperature: a = 5.769 Å (Physik der Kondensierten Materie 10, 85, 1969; COD 1008984). The relaxed volume is 0.3% larger.", "Measured: formation enthalpy -72 kcal/mol (298 K).", "Measured: formation enthalpy -72.3 kcal/mol, or -1.57 eV/atom (NaCl structure).", "Measured: volume 24.00 Å³/atom (diffraction).", "Measured: volume 24.02 Å³/atom (diffraction)."], "notes_on_the_results": {"notes": ["Through its 6 As, Ho shares edges with 12 Ho, and corners with 6 Ho (Ho–As–Ho 180°).", "The formation energy is relative to hcp Ho (with weak ferromagnetic 5d moments in r²SCAN; another order or stacking of that metal may lie slightly lower) and black As (not its usual form).", "The relaxed crystal is itself among the listed phases, one from the Materials Project, and the Materials Project or the COD lists a sample in its space group.", "Formation energies here have false steps from one lanthanide to the next. The energy above the hull mostly cancels these steps. These calculations overstate the lanthanides' contraction.", "No lower state came from starting with parallel spins.", "Its electrons could fill whole bands, but these overlap the next by at least 0.72 eV.", "In r²SCAN the crystal came out without moments, but a metal with much Ho can have a lower state with weak 5d moments, as the element has. Its formation energy, and any height above the hull, would then be slightly too high."]}, "run_times": {"relaxation_and_ground_state": ["Our DFT code, r²SCAN single point, 4 runs (2 atoms): from 3 s (10×10×10 k-mesh, spin-polarised, light settings) to 6 s (6×6×6 k-mesh, spin-polarised) on 4 vCPUs, summing to 19 s.", "Our DFT code, r²SCAN relaxation, 2 runs (2 atoms): 9 s (16×16×16 k-mesh, 5 steps) and 10 s (12×12×12 k-mesh, 7 steps) on 4 vCPUs.", "Our DFT code, r²SCAN single point with band energies (2 atoms, 1,024 k-points, bands at 145 k-points): 6 s on 4 vCPUs (Intel Xeon).", "Together these used 2.9 vCPU-minutes."]}}